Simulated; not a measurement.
{"formula": "Ta4NbRh5", "space_group": "P4/mmm", "property": "orbital make-up of the electronic states", "method": {"name": "r²SCAN, with Löwdin's projections of the states", "program": "our DFT code", "known_error": "In our tests on 61 crystals, our DFT code and VASP agreed within 0.05 eV on a centre and 1 point on a share nine times in ten, but another choice of orbitals often changes a share by 10 to 60% of itself, and typically moves a centre by 0.1 eV, or by 0.3 for an early metal's d and 0.7 for a metal's p."}, "notes": ["Our DFT code projects the states on free atoms' orbitals, made orthogonal by Löwdin's method, and our own script averages over energy, so counts and shares are approximate.", "A shell's centre is the mean energy of the middle 80% of its filled states, over all its element's atoms, and its marks are the means around their 10% and 90% points. Its count includes its share of the bonds, so a formally empty shell has one too.", "Energies are from the Fermi level, and states are counted down to −12 eV, or −17 for Ta 5d and Nb 4d. A shell may have gaps between its marks, so its centre is a mean and needn't be a level. Weight in a distant band can pull a mark far out, and the centre too.", "Densities of states are of both spins, and are converged to about 5%, except beside narrow peaks and in dips. Those at the Fermi level are averaged over about 0.1 eV, so beside a steep edge they take in its tail.", "The rest of the states lies in shells that aren't named, such as most elements' outer s, or in no orbital, as between the atoms. Most metals' empty p shells aren't projected on, so their neighbours' counts and shares take in part of that weight.", "These states are calculated without spin–orbit coupling, which would split Ta 5d."], "values": {"filled_shells": {"Ta 5d": {"electrons_per_atom": 3.9, "centre_eV": -2.68, "lower_mark_eV": -5.1, "upper_mark_eV": -0.4}, "Nb 4d": {"electrons_per_atom": 4.2, "centre_eV": -2.42, "lower_mark_eV": -4.8, "upper_mark_eV": -0.4}, "Rh 4d": {"electrons_per_atom": 8.2, "centre_eV": -3.13, "lower_mark_eV": -4.9, "upper_mark_eV": -1.2}}, "states_at_the_fermi_level_per_eV_per_atom": 0.71, "mean_states_per_eV_per_atom_in_ranges_from_the_fermi_level": {"−1.5 to 0 eV": 0.93, "−0.3 to 0 eV": 0.78, "0 to 0.3 eV": 0.72, "0 to 1.5 eV": 0.65}, "shares_at_the_fermi_level_percent": {"Ta 5d": 49, "Rh 4d": 26, "Nb 4d": 12, "the rest": 12}, "states_at_the_fermi_level_per_eV_per_atom_of_its_element": {"Ta 5d": 0.88, "Nb 4d": 0.89, "Rh 4d": 0.37}}, "structure": {"cell": {"a": 2.857, "c": 19.133}, "sites": [["Ta", "2g", 0, 0, 0.2002], ["Ta", "2g", 0, 0, 0.4001], ["Nb", "1a", 0, 0, 0], ["Rh", "1d", 0.5, 0.5, 0.5], ["Rh", "2h", 0.5, 0.5, 0.1016], ["Rh", "2h", 0.5, 0.5, 0.3002]], "relaxed_in": "r²SCAN", "starting_structure": "a calculated one from the Alexandria database"}, "ground_state": {"method": "r²SCAN", "program": "our DFT code", "energy_above_hull_meV_per_atom": 27, "magnetic_order": "none"}, "notes_on_the_results": {"notes": ["Within 1.5 eV of the Fermi level the density of states, per eV and atom and averaged over about 0.1 eV, is highest (1.10) at −0.95 eV. Within 1.5 eV of the Fermi level it is lowest (0.58) at +1.10 eV."]}, "run_times": {"this_property": ["Our DFT code, r²SCAN single point with density of states (10 atoms, 432 k-points, 2,116-point k-mesh for the density of states): 23 s on 16 vCPUs (AMD EPYC)."]}}